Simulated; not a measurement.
{"formula": "MnCu4Au", "space_group": "Cmmm", "property": "orbital make-up of the electronic states", "method": {"name": "r²SCAN, with Löwdin's projections of the states", "program": "our DFT code", "known_error": "In our tests on 61 crystals, our DFT code and VASP agreed within 0.05 eV on a centre and 1 point on a share nine times in ten, but another choice of orbitals often changes a share by 10 to 60% of itself, and typically moves a centre by 0.1 eV, or by 0.3 for an early metal's d and 0.7 for a metal's p."}, "notes": ["Our DFT code projects the states on free atoms' orbitals, made orthogonal by Löwdin's method, and our own script averages over energy, so counts and shares are approximate.", "A shell's centre is the mean energy of the middle 80% of its filled states, over all its element's atoms, and its marks are the means around their 10% and 90% points. Its count includes its share of the bonds, so a formally empty shell has one too.", "Energies are from the Fermi level, and states are counted down to −12 eV. A shell may have gaps between its marks, so its centre is a mean and needn't be a level. Weight in a distant band can pull a mark far out, and the centre too.", "Densities of states are of both spins, and are converged to about 5%, except beside narrow peaks and in dips. Those at the Fermi level are averaged over about 0.1 eV, so beside a steep edge they take in its tail.", "These states are calculated without spin–orbit coupling, which would split Au 5d.", "The remaining notes are on the crystal's structure and ground state.", "r²SCAN can give a metal moments that are too large, or that the real one lacks, and can choose the wrong order."], "caution": "Some of these results are doubtful; see the notes after them.", "structure": {"cell": {"a": 3.77, "b": 10.951, "c": 3.806}, "sites": [["Mn", "2a", 0, 0, 0], ["Cu", "4i", 0, 0.3253, 0], ["Cu", "4j", 0, 0.175, 0.5], ["Au", "2c", 0.5, 0, 0.5]], "relaxed_in": "r²SCAN", "starting_structure": "a calculated one from the Alexandria database"}, "values": {"filled_shells": {"Mn 3d": {"electrons_per_atom": 5.5, "centre_eV": -3.35, "lower_mark_eV": -5.7, "upper_mark_eV": -1.6}, "Cu 3d": {"electrons_per_atom": 9.8, "centre_eV": -2.93, "lower_mark_eV": -4.4, "upper_mark_eV": -1.9}, "Au 5d": {"electrons_per_atom": 9.7, "centre_eV": -5.47, "lower_mark_eV": -6.5, "upper_mark_eV": -2.8}}, "states_at_the_fermi_level_per_eV_per_atom": 0.34, "mean_states_per_eV_per_atom_in_ranges_from_the_fermi_level": {"−1.5 to 0 eV": 0.37, "−0.3 to 0 eV": 0.36, "0 to 0.3 eV": 0.36, "0 to 1.5 eV": 0.35}, "shares_at_the_fermi_level_percent": {"Cu 3d": 20, "Mn 3d": 20, "Au 5d": 3, "the rest": 57}, "states_at_the_fermi_level_per_eV_per_atom_of_its_element": {"Mn 3d": 0.41, "Cu 3d": 0.1, "Au 5d": 0.071}}, "ground_state": {"method": "r²SCAN", "program": "our DFT code", "energy_above_hull_meV_per_atom": 48, "magnetic_order": "antiferromagnetic"}, "notes_on_the_results": {"notes": ["Within 1.5 eV of the Fermi level the density of states, per eV and atom and averaged over about 0.1 eV, is highest (0.56) at the upper end of that range. Within 1.5 eV of the Fermi level it is lowest (0.28) at +0.80 eV.", "The rest of the states lies in shells that aren't named, such as most elements' outer s, or in no orbital, as between the atoms. At the Fermi level it is so large that the named shells are a poor description. Most metals' empty p shells aren't projected on, so their neighbours' counts and shares take in part of that weight."]}, "run_times": {"this_property": ["Our DFT code, r²SCAN single point with density of states (12 atoms, 11×11×11 k-mesh, 19×19×19 k-mesh for the density of states, spin-polarised): 5.1 min on 16 vCPUs (AMD EPYC)."]}}